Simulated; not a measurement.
{"formula": "BaY2Si3O10", "space_group": "P2_1/m", "property": "band gap under pressure", "method": {"name": "r²SCAN, from cells of slightly less and more volume with the shape and atoms relaxed, at 0 K", "program": "dft", "known_error": "In our tests of r²SCAN on nine mostly stiff crystals without moments, the gap's dE/d ln V was on average 1.0 eV from the measured one and its dE/dP 7 meV per GPa, though a soft crystal's error per GPa can be many times that."}, "notes": ["The remaining notes are on the crystal's structure and ground state.", "The gap in r²SCAN is typically 20 to 30% too narrow, by our tests."], "structure": {"cell": {"a": 5.414, "b": 12.2, "c": 6.867, "beta": 106.5}, "sites": [["Ba", "2e", 0.2381, 0.25, 0.4827], ["Y", "4f", 0.1581, 0.599, 0.1842], ["Si", "2e", 0.418, 0.25, 0.0119], ["Si", "4f", 0.3045, 0.5615, 0.7135], ["O", "2e", 0.1249, 0.25, 0.8656], ["O", "2e", 0.6281, 0.25, 0.8858], ["O", "4f", 0.1032, 0.5506, 0.8514], ["O", "4f", 0.1637, 0.6229, 0.5033], ["O", "4f", 0.4326, 0.0547, 0.6903], ["O", "4f", 0.4523, 0.1428, 0.1613]], "relaxed_in": "r²SCAN", "starting_structure": "a measured one from the Crystallography Open Database"}, "values": {"gap_slope_with_pressure_meV_per_GPa": 56.2, "gap_slope_with_log_volume_eV": -5.48, "least_direct_gap_slope_with_log_volume_eV": -5.43, "hydrostatic_bulk_modulus_GPa": 97.6}, "ground_state": {"method": "r²SCAN", "program": "dft", "energy_above_hull_meV_per_atom": 0, "band_gap_eV": 5.63, "magnetic_order": "none"}, "notes_on_the_results": {"notes": ["With 2% less and more volume (steps of 0.02 in ln V), and the shape and atoms relaxed, the pressure changes by +2.03 and −1.87 GPa, which is a bulk modulus of 97.6 GPa. Each 1% of volume changes a by 0.30%, b by 0.48% and c by 0.21%, and the angles too.", "The r²SCAN gap changes by +110 meV when squeezed and by −109 meV when stretched, so dE/d ln V is −5.48 eV and dE/dP is 56.2 meV per GPa.", "The least direct gap changes by +109 meV when squeezed and by −108 meV when stretched, so its dE/d ln V is −5.43 eV and its dE/dP is 55.6 meV per GPa."]}, "run_times": {"this_property": ["r²SCAN relaxation in a fixed cell, 7 runs (32 atoms, 105 k-points): from 33 s (4 steps) to 59 s (6 steps) on 16 vCPUs, summing to 5.2 min.", "r²SCAN single point with band energies, 3 runs (32 atoms, 24 k-points, bands at 37 k-points): 15 to 19 s each on 16 vCPUs (AMD EPYC), summing to 51 s.", "Together these used 96 vCPU-minutes."]}}